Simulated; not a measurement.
{"formula": "LaSb2O6", "space_group": "P-31m", "property": "relaxed structure and formation energy", "method": {"name": "r²SCAN", "program": "dft", "known_error": "On oxides and halides in our tests, it missed measured formation enthalpies by 0.07 eV per atom and volumes by 1% on average. Its competing phases and elements may have used any of our builds. Put on one zero, their energies agreed within 0.13 meV per atom in nine of ten, but about one magnetic run in fifty ended in another state."}, "notes": ["A learned potential took the relaxation's first steps, and DFT finished it. No distortion of lower symmetry was looked for, except any that an order of spins or orbitals brings, so the crystal may be unstable against one.", "The values with spin–orbit coupling rest on a further run, with no atom moved. All the others leave it out.", "The hull is built from a list of measured and predicted phases of these elements, in the same method. Most of those were relaxed by a learned potential and then loosely by DFT, which in a few left the potential's cell as it was.", "The states at the Fermi level are averaged over about 0.1 eV.", "The formation energy is relative to double hcp La, rhombohedral Sb and O₂ molecules.", "Our list of phases has no other structure of this formula, so none was compared."], "caution": "Some of these results are doubtful; see the notes after them.", "values": {"formation_energy_eV_per_atom": -2.077, "energy_above_hull_meV_per_atom": 153, "cohesive_energy_eV_per_atom": 4.97, "band_gap_eV": 0.0, "states_at_fermi_level_per_eV_per_atom": 0.25, "unenhanced_sommerfeld_coefficient_mJ_per_K2_per_mol_of_atoms": 0.58, "density_g_per_cm3": 5.96, "volume_Å3_per_atom": 14.81, "magnetic_order": "none", "formation_energy_with_spin_orbit_eV_per_atom": -2.067, "band_gap_with_spin_orbit_eV": 0.0, "states_at_fermi_level_with_spin_orbit_per_eV_per_atom": 0.25, "dimensions_of_bonding": 3, "is_polar": false, "nearest_neighbours_Å": {"Sb–O": 2.06, "La–O": 2.49}, "neighbours": {"La": "6 O at 2.49 Å [LaO₆ octahedron]", "Sb": "6 O at 2.06 Å [SbO₆ octahedron, angles 80 to 94°]", "O": "2 Sb at 2.06 Å (100° apart) and 1 La at 2.49 Å"}, "shortest_distances_of_other_pairs_Å": {"Sb–Sb": 3.16}, "lowest_mixture_of_other_formulas": [{"formula": "LaSbO4", "space_group": "P2_1/c", "share_of_atoms": 0.5, "formation_energy_eV_per_atom": -2.58, "structure_is_from": "the Materials Project"}, {"formula": "LaSb5O12", "space_group": "R-3m", "share_of_atoms": 0.5, "formation_energy_eV_per_atom": -1.88, "structure_is_from": "the Materials Project"}], "energy_above_that_mixture_meV_per_atom": 153}, "structure": {"cell": {"a": 5.469, "c": 5.147}, "sites": [["La", "1a", 0, 0, 0], ["Sb", "2d", "1/3", "2/3", 0.5], ["O", "6k", 0.3684, 0, 0.285]], "relaxed_in": "r²SCAN", "before_relaxation": {"source": "a calculated one from the Open Quantum Materials Database", "space_group": "P-31m", "cell": {"a": 5.48, "c": 5.012}, "sites": [["La", "1a", 0, 0, 0], ["Sb", "2d", "1/3", "2/3", 0.5], ["O", "6k", 0.3682, 0, 0.2773]]}}, "notes_on_the_results": {"notes": ["Through its 6 O, La shares corners with 12 Sb. Through its 6 O, Sb shares edges with 3 Sb, and corners with 6 La.", "No lower state came from starting with parallel spins.", "By the formula's charges, its Sb has a partly filled s shell, so in the real crystal those ions may split into two valences and open a gap. In our tests BaBiO₃, SrBiO₃ and BiO₂ were metals with one Bi site, but had gaps in lower forms with two."]}, "run_times": {"relaxation_and_ground_state": ["The learned potential PET-MAD, first guess at the structure, which DFT may not use (9 atoms): 10 s on 4 vCPUs (AMD EPYC).", "r²SCAN single point, 5 runs (9 atoms): from 5 s (150 k-points, light settings) to 10 s (768 k-points) on 4 vCPUs, summing to 38 s.", "r²SCAN relaxation (9 atoms, 7×7×7 k-mesh, 5 steps): 8 s on 16 vCPUs (AMD EPYC).", "r²SCAN single point with band energies (9 atoms, 392 k-points, bands at 216 k-points): 7 s on 16 vCPUs (AMD EPYC).", "r²SCAN single point with density of states (9 atoms, 150 k-points, 1,200-point k-mesh for the density of states): 11 s on 4 vCPUs (AMD EPYC).", "r²SCAN+SOC single point with density of states (9 atoms, 150 k-points, 1,200-point k-mesh for the density of states): 13 s on 16 vCPUs (AMD EPYC).", "Together these used 11 vCPU-minutes."]}}